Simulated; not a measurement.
{"material": "amorphous SiO₂/largely crystalline HfO₂ with an oxide layer of 50% Li and 50% Sc", "family": "dipole layers between amorphous silica and largely crystalline hafnia", "design": {"dopant": "Sc", "codopant": "Li", "share": 50}, "added_cations_1e14_per_cm2": {"Li": 3.63, "Sc": 3.63}, "method": "Learned potentials made this structure. NEP89 quenched the two films, and PET-MAD relaxed them, and then, with every mass set to 25 u, melted the middle of the stack at 5000 K, held it at 3200 K for 4.5 ps, cooled it to 1400 K in 9 ps and then to 100 K, and relaxed it. r²SCAN at 500 eV (PAW, Γ point, dipole correction) then relaxed it for up to 12 steps, towards 0.12 eV/Å. Atoms tagged 0 stayed where the potentials put them, and those tagged 2 moved as one body. The undoped stacks' and crystalline oxides' values were calculated beforehand in the DFT code, with the same PAW files. A threshold shift is the vacuum step of a blank, which is the same stack with a layer of HfO₂, less this stack's.", "check_against_measurements": "This method missed its check: for six elements, differences between mean shifts were 0.32 V off, where 0.25 was allowed and predicting no change gives 0.44. That supports a large change's direction, and not its size. The other quantities are unchecked. No measured shift was compared for Li. Measured with Sc alone, in other stacks: −0.05 V for a whole film of its oxide, with fixed charge taken out (Adachi et al., ECS Transactions 11(4), 157, 2007).", "limits": "There is no silicon channel, gate metal or fixed charge, and the layer was put at the interface by hand. The potentials have no explicit long-range electrostatics. PET-MAD's energies favour large dipoles more than r²SCAN's do, so it probably exaggerates differences between layers. The slab's free faces can set its gap. The melt's height is fixed by an assumed volume for each oxide, which the added thickness mostly repeats.", "note": "This is one small glass. Its step scatters from glass to glass by 0.6 to 1.2 V, depending on the layer, so only the mean of many is a prediction. A state's shares are as the DFT code divides it among the atoms, and another division would give other shares.", "zero_of_the_shifts": "The blank only adds HfO₂ to HfO₂, which should shift nothing, yet its vacuum step lies 0.26 ± 0.05 V from that of the stack with no layer, for an unknown cause. So the zero of these shifts is unsure by about that much, and those from the blank were mostly more negative than the measured ones.", "threshold_shift_of_all_cells_V": {"mean": -0.654, "standard_error": 0.082, "cells": 128, "mean_from_the_stack_with_no_layer": -0.389}, "r2SCAN": {"vacuum_step_hafnia_less_silica_eV": -1.194, "slab_gap_eV": 4.452, "highest_filled_state_shares": {"Si": 0.0, "O": 0.96, "Hf": 0.04, "Li": 0.0, "Sc": 0.0}, "lowest_empty_state_shares": {"Si": 0.01, "O": 0.34, "Hf": 0.32, "Li": 0.0, "Sc": 0.33}, "threshold_shift_V": -0.898, "largest_force_left_eV_per_angstrom": 0.052, "dopants": {"Li": {"effective_coordination_number": 3.56, "oxygen_bond_angstrom": 2.003, "share_of_its_oxygens_on_Si": 0.67, "share_of_its_oxygens_on_Hf": 0.47}, "Sc": {"effective_coordination_number": 5.11, "oxygen_bond_angstrom": 2.093, "share_of_its_oxygens_on_Si": 0.67, "share_of_its_oxygens_on_Hf": 0.67}}, "Si_O_Si_bridges": 40, "oxygens_on_one_Si": 18, "O_O_bonds": 0}, "structure_from_the_learned_potentials": {"cell_angstrom": [10.5, 10.5, 28.0], "elements": "Si O Si Si Si O O O O Si O O Si O O O O O Si O O Si O O Si Si O Si O Si O O O O Si O O Si O Si O O O Si Si O Si Si Si O Si O O O Si O O O O O O O O Si O O O O O Si O O O Hf Hf Hf Hf Hf Hf O Hf O Hf O O O O O Hf Hf O O O O Hf O O O Hf O O O O O Hf O O O O Hf Hf Hf Hf O O O O O O O O Hf O Hf O O O Hf O O O O Hf O O O O Hf O Hf O O Hf O O O O O Li O Sc Sc Sc O Li Li O Li Sc O", "tags": "1111011000111011111000110010011000100100011110010011110001100100001101111212212111112121222112222111121212112122121122111121122111221122222212221111111111111111", "positions_angstrom": [[10.402, 6.505, 10.739], [5.365, 9.21, 13.082], [5.781, 6.654, 11.023], [2.439, 7.57, 9.544], [8.864, 7.868, 6.386], [2.445, 2.695, 12.375], [1.483, 6.62, 10.494], [5.533, 2.681, 6.723], [7.373, 4.471, 6.083], [2.384, 2.802, 8.939], [5.564, 8.833, 15.779], [0.445, 1.023, 11.665], [1.567, 4.556, 16.562], [10.433, 10.126, 8.614], [4.809, 10.231, 10.77], [8.664, 1.001, 9.822], [9.41, 7.653, 10.133], [3.45, 1.792, 9.717], [7.977, 7.338, 9.389], [9.747, 3.645, 5.434], [7.304, 3.575, 8.527], [9.928, 2.061, 5.814], [9.863, 5.038, 10.272], [2.894, 9.619, 12.801], [4.35, 5.27, 8.843], [6.373, 3.944, 7.234], [2.793, 8.88, 10.408], [0.784, 9.171, 7.602], [3.167, 4.187, 8.724], [3.636, 2.96, 13.467], [10.42, 3.321, 12.598], [6.188, 0.344, 5.704], [8.029, 0.079, 7.55], [1.421, 7.861, 8.287], [1.02, 2.549, 11.637], [2.064, 2.247, 7.475], [4.922, 0.519, 8.057], [5.843, 8.272, 14.312], [10.311, 8.581, 6.465], [8.949, 4.845, 6.216], [3.718, 6.763, 8.922], [1.629, 7.88, 14.289], [10.084, 6.43, 12.337], [8.58, 4.457, 9.186], [4.823, 0.908, 9.665], [1.906, 10.106, 6.919], [2.13, 1.106, 6.342], [7.654, 1.861, 10.719], [5.07, 1.144, 6.557], [5.334, 5.141, 7.574], [4.182, 9.105, 11.796], [6.77, 6.065, 12.154], [6.099, 1.836, 10.208], [7.67, 5.771, 9.472], [7.746, 10.481, 5.944], [3.649, 1.097, 5.758], [9.071, 6.394, 5.711], [5.169, 5.257, 10.286], [3.464, 6.794, 16.202], [9.815, 1.931, 7.443], [0.899, 1.515, 5.343], [4.952, 2.122, 13.029], [9.45, 4.824, 7.773], [9.256, 0.728, 8.382], [8.181, 7.773, 7.871], [7.981, 8.925, 5.504], [3.021, 4.075, 17.182], [8.305, 3.375, 10.594], [8.751, 1.072, 5.227], [2.015, 9.493, 14.195], [6.605, 7.806, 10.14], [1.184, 2.938, 10.037], [10.001, 7.526, 15.849], [7.021, 9.174, 22.344], [8.914, 2.233, 16.869], [8.771, 6.59, 21.245], [5.268, 1.338, 21.242], [10.404, 10.33, 18.652], [5.268, 6.587, 21.246], [3.184, 2.486, 14.962], [7.024, 5.152, 18.568], [10.459, 0.77, 16.898], [6.935, 0.235, 18.56], [1.663, 5.057, 14.99], [1.767, 10.468, 22.714], [0.352, 8.463, 18.097], [0.024, 5.181, 20.766], [8.817, 1.242, 18.983], [0.02, 9.176, 22.345], [1.768, 6.588, 21.25], [0.016, 10.43, 20.761], [1.028, 0.342, 14.189], [8.406, 9.303, 18.201], [3.517, 10.425, 20.759], [0.02, 3.924, 22.347], [7.02, 2.451, 20.955], [1.767, 2.774, 22.77], [3.603, 1.228, 17.131], [6.602, 5.334, 14.116], [8.786, 1.858, 14.776], [0.565, 3.24, 16.401], [8.77, 8.025, 22.772], [5.114, 6.776, 14.235], [5.268, 10.466, 22.715], [4.996, 7.654, 17.376], [0.02, 7.706, 20.955], [9.437, 9.327, 13.316], [5.498, 9.305, 18.408], [8.767, 10.467, 22.719], [3.654, 10.397, 18.655], [8.77, 1.338, 21.244], [3.52, 9.174, 22.343], [8.916, 7.528, 17.585], [1.769, 8.028, 22.773], [5.235, 1.182, 19.181], [5.279, 6.416, 19.021], [7.021, 10.424, 20.759], [3.518, 7.7, 20.957], [1.12, 5.878, 17.402], [5.506, 3.865, 18.201], [3.11, 8.503, 18.038], [4.622, 2.948, 16.732], [0.019, 2.458, 20.952], [9.346, 7.451, 13.995], [8.309, 3.948, 17.577], [7.02, 7.701, 20.956], [8.766, 5.216, 22.716], [1.691, 7.732, 16.685], [8.695, 6.376, 19.135], [8.641, 5.389, 14.188], [5.269, 2.774, 22.769], [3.515, 5.173, 20.763], [9.683, 0.735, 13.268], [7.061, 1.362, 16.904], [7.017, 5.175, 20.761], [3.518, 2.451, 20.955], [5.267, 5.216, 22.719], [3.518, 3.923, 22.346], [8.771, 2.775, 22.772], [1.766, 1.34, 21.241], [1.746, 0.638, 19.039], [5.27, 8.025, 22.77], [7.019, 3.922, 22.344], [1.769, 5.217, 22.726], [2.423, 9.697, 15.768], [7.084, 3.747, 12.913], [7.875, 1.303, 12.245], [7.388, 7.693, 14.262], [5.494, 3.665, 11.617], [4.041, 4.552, 13.388], [8.88, 4.59, 12.22], [3.12, 6.188, 14.258], [6.727, 2.15, 13.953], [7.034, 6.671, 17.098], [3.958, 4.852, 18.914], [1.636, 10.145, 11.142], [4.471, 7.465, 11.574], [0.124, 4.025, 14.482], [1.812, 1.276, 16.041], [5.962, 3.659, 15.286]]}, "structure_after_r2SCAN": {"cell_angstrom": [10.5, 10.5, 28.0], "elements": "Si O Si Si Si O O O O Si O O Si O O O O O Si O O Si O O Si Si O Si O Si O O O O Si O O Si O Si O O O Si Si O Si Si Si O Si O O O Si O O O O O O O O Si O O O O O Si O O O Hf Hf Hf Hf Hf Hf O Hf O Hf O O O O O Hf Hf O O O O Hf O O O Hf O O O O O Hf O O O O Hf Hf Hf Hf O O O O O O O O Hf O Hf O O O Hf O O O O Hf O O O O Hf O Hf O O Hf O O O O O Li O Sc Sc Sc O Li Li O Li Sc O", "tags": "1111011000111011111000110010011000100100011110010011110001100100001101111212212111112121222112222111121212112122121122111121122111221122222212221111111111111111", "positions_angstrom": [[10.431, 6.458, 10.644], [5.419, 9.219, 12.967], [5.817, 6.671, 11.04], [2.444, 7.558, 9.528], [8.864, 7.868, 6.386], [2.377, 2.64, 12.235], [1.516, 6.564, 10.449], [5.533, 2.681, 6.723], [7.373, 4.471, 6.083], [2.384, 2.802, 8.939], [5.574, 8.897, 15.641], [0.373, 1.028, 11.487], [1.609, 4.577, 16.341], [10.433, 10.126, 8.614], [4.796, 10.217, 10.712], [8.633, 1.06, 9.796], [9.446, 7.634, 10.082], [3.387, 1.745, 9.712], [7.983, 7.347, 9.387], [9.747, 3.645, 5.434], [7.304, 3.575, 8.527], [9.928, 2.061, 5.814], [9.865, 5.003, 10.216], [2.929, 9.645, 12.763], [4.35, 5.27, 8.843], [6.373, 3.944, 7.234], [2.79, 8.86, 10.402], [0.784, 9.171, 7.602], [3.167, 4.187, 8.724], [3.566, 2.994, 13.29], [10.344, 3.282, 12.524], [6.188, 0.344, 5.704], [8.029, 0.079, 7.55], [1.421, 7.861, 8.287], [0.941, 2.554, 11.532], [2.064, 2.247, 7.475], [4.922, 0.519, 8.057], [5.913, 8.294, 14.194], [10.311, 8.581, 6.465], [8.949, 4.845, 6.216], [3.718, 6.763, 8.922], [1.286, 8.002, 13.942], [10.119, 6.393, 12.232], [8.567, 4.464, 9.176], [4.792, 0.915, 9.645], [1.906, 10.106, 6.919], [2.13, 1.106, 6.342], [7.574, 1.913, 10.649], [5.07, 1.144, 6.557], [5.334, 5.141, 7.574], [4.183, 9.103, 11.749], [6.819, 6.097, 12.168], [6.048, 1.856, 10.115], [7.668, 5.785, 9.469], [7.746, 10.481, 5.944], [3.649, 1.097, 5.758], [9.071, 6.394, 5.711], [5.19, 5.29, 10.278], [3.306, 6.933, 15.838], [9.815, 1.931, 7.443], [0.899, 1.515, 5.343], [4.931, 2.234, 12.871], [9.45, 4.824, 7.773], [9.256, 0.728, 8.382], [8.181, 7.773, 7.871], [7.981, 8.925, 5.504], [3.041, 4.065, 16.959], [8.224, 3.424, 10.599], [8.751, 1.072, 5.227], [1.866, 9.553, 14.016], [6.626, 7.832, 10.151], [1.131, 2.981, 9.952], [9.971, 7.46, 15.671], [6.806, 9.232, 21.984], [8.73, 2.229, 16.648], [8.556, 6.647, 20.885], [5.054, 1.396, 20.883], [10.195, 10.334, 18.311], [5.054, 6.645, 20.886], [3.139, 2.538, 14.781], [6.868, 5.136, 18.246], [10.284, 0.83, 16.611], [6.684, 0.234, 18.223], [1.651, 5.18, 14.794], [1.553, 10.526, 22.354], [0.102, 8.463, 17.837], [-0.191, 5.239, 20.406], [8.574, 1.238, 18.641], [-0.195, 9.234, 21.985], [1.554, 6.646, 20.89], [-0.198, 10.488, 20.401], [0.963, 0.454, 13.989], [8.147, 9.374, 17.679], [3.303, 10.483, 20.399], [-0.195, 3.982, 21.987], [6.806, 2.509, 20.595], [1.552, 2.832, 22.41], [3.426, 1.175, 16.823], [6.76, 5.459, 14.329], [8.669, 1.895, 14.62], [0.579, 3.288, 16.145], [8.556, 8.083, 22.412], [5.183, 6.792, 14.164], [5.054, 10.524, 22.356], [4.752, 7.684, 17.081], [-0.194, 7.764, 20.595], [9.35, 9.431, 13.133], [5.261, 9.306, 18.186], [8.553, 10.525, 22.36], [3.413, 10.377, 18.332], [8.556, 1.396, 20.885], [3.305, 9.232, 21.983], [8.639, 7.573, 17.167], [1.555, 8.086, 22.414], [5.002, 1.242, 18.794], [5.146, 6.452, 18.644], [6.807, 10.482, 20.399], [3.304, 7.758, 20.598], [1.165, 5.849, 17.258], [5.39, 3.83, 18.112], [2.91, 8.455, 17.807], [4.638, 2.832, 16.625], [-0.196, 2.516, 20.592], [9.485, 7.553, 13.77], [8.223, 3.966, 17.338], [6.806, 7.759, 20.596], [8.552, 5.274, 22.357], [1.482, 7.695, 16.45], [8.432, 6.515, 18.766], [8.786, 5.475, 14.143], [5.055, 2.832, 22.409], [3.301, 5.231, 20.403], [9.597, 0.828, 13.085], [6.756, 1.483, 16.596], [6.802, 5.233, 20.401], [3.304, 2.509, 20.596], [5.053, 5.273, 22.359], [3.303, 3.98, 21.987], [8.556, 2.833, 22.412], [1.552, 1.398, 20.881], [1.523, 0.663, 18.69], [5.055, 8.083, 22.41], [6.805, 3.98, 21.985], [1.555, 5.275, 22.366], [2.208, 9.651, 15.601], [7.116, 3.871, 13.035], [7.75, 1.369, 12.174], [7.482, 7.774, 14.213], [5.472, 4.003, 11.836], [3.894, 4.591, 13.114], [8.806, 4.649, 12.192], [3.118, 6.232, 13.939], [6.645, 2.218, 13.894], [6.893, 6.424, 16.557], [3.792, 4.84, 18.602], [1.715, 10.277, 10.992], [4.46, 7.444, 11.573], [0.045, 4.18, 14.359], [1.677, 1.401, 15.803], [5.868, 3.756, 15.241]]}, "run_times": ["melt and quench of 2 cells with the learned potential PET-MAD, 64 runs (160 atoms): 2,253 to 5,041 s each on 4 vCPUs (AMD EPYC, Intel Xeon).", "r²SCAN relaxation, 128 runs (160 atoms): 98 to 742 s each on 16 vCPUs (AMD EPYC, Intel Xeon).", "HSE06 single point, 4 runs (160 atoms): 437 to 565 s each on 16 vCPUs (AMD EPYC)."]}